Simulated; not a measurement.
{"formula": "Li8AuIn2", "space_group": "R-3m", "property": "optical response and colour of a metal", "method": {"name": "r²SCAN", "program": "dft", "known_error": "In our tests on 21 metals, its reflectance near 633 nm missed the measured one by 4 percentage points in the median, but by 19 to 28 in copper, TiN and AuAl₂, and in an earlier test by 38 in VN."}, "notes": ["The spectrum is that of independent particles, without local fields or spin–orbit coupling. The free electrons' damping isn't calculated, but taken as 0.1 eV. The transitions between bands are smeared by 0.1 eV, and their lifetimes, which would smooth peaks and dips, are left out.", "A reflectance is a flat surface's at normal incidence, and the colour is that of its mirror reflection in daylight. They and ε are means over polarisations. The film is free-standing and has that mean ε, and the sunlight is AM1.5G. The sphere is far smaller than the wavelength, and a value for a range is a mean over photon energy. The dip is the lowest clear local minimum from 390 to 750 nm, and its place is only rough.", "The lowest plasmon is taken as the first energy at which ε₁ rises through zero with an ε₂ under 2, or under 5 if that zero is sharp. The strongest peak of energy loss can lie far higher."], "values": {"unscreened_plasma_energy_of_free_electrons_eV": 5.07, "least_unscreened_plasma_energy_over_polarisations_eV": 4.17, "polarisation_of_plasmon_and_onset": "across c", "lowest_plasmon_eV": 2.9, "interband_onset_eV": null, "width_of_clear_window_above_plasmon_eV": 0.0, "reflectance_percent": {"450 nm": 60, "550 nm": 80, "633 nm": 81, "650 nm": 81}, "permittivity_at_633_nm": {"ε1": -15, "ε2": 6.9}, "dip_in_reflectance": {"wavelength_nm": 420, "reflectance_percent": 20}, "interband_ε2": {"0.5 eV": 83, "0.75 eV": 44, "1 eV": 34, "1.25 eV": 26, "1.5 eV": 19, "2 eV": 5.9, "3 eV": 3.4, "5 eV": 4.1}, "plasmonic_quality_−ε1/ε2_at_633_nm": 2.1, "colour_CIELAB": {"L*": 91, "a*": -7, "b*": 20, "C*": 21}, "sunlight_absorbed_by_an_opaque_piece_percent": 25, "daylight_through_a_10_nm_film_percent": 52, "width_of_hyperbolic_range_eV": 0.0, "absorption_of_a_small_sphere_in_water_um2_per_um3": {"400 to 700 nm": 43, "700 to 1350 nm": 3.4}, "mean_interband_ε2_from_800_to_2500_nm": 38}, "structure": {"cell": {"a": 4.633, "c": 30.689}, "sites": [["Li", "6c", 0, 0, 0.0849], ["Li", "6c", 0, 0, 0.1751], ["Li", "6c", 0, 0, 0.2678], ["Li", "6c", 0, 0, 0.3593], ["Au", "3a", 0, 0, 0], ["In", "6c", 0, 0, 0.4527]], "relaxed_in": "r²SCAN", "starting_structure": "a calculated one from the Open Quantum Materials Database"}, "ground_state": {"method": "r²SCAN", "program": "dft", "energy_above_hull_meV_per_atom": 9, "magnetic_order": "none"}, "notes_on_the_results": {"notes": ["The free electrons' plasma energy is 5.07 eV (5.5 across c and 4.2 along c). The plasmon is given for light polarised across c, where the crystal conducts best. With the transitions between bands, the lowest plasmon lies at 2.90 eV, where that polarisation's ε₁ rises through zero and ε₂, with the free electrons' part, is 1.8. By axis, the lowest plasmons are: 2.90 eV across c and none under 8 eV along c.", "Up to 8 eV, the mean ε₂ of the transitions between bands has a local peak of 8.0 at 3.6 eV. For light polarised across c, the ε₂ of the transitions between bands is already over 1 at 0.3 eV, the lowest energy that is looked at, so no onset is given. It is over 1 at the plasmon, so no clear window, in which it would stay under 1, opens there.", "At 633 nm, depending on the polarisation, it reflects 80% across c and 84% along c, a contrast of 3 points by the unrounded values.", "Between 0.5 and 5 eV, a small sphere of it in water absorbs with its most prominent peak at 2.67 eV, where its cross-section for each volume is 119 μm² per μm³ and ε is −3.1 + 1.8i for the polarisation that absorbs most. The sphere's plasmon needs ε₁ near −3.5 and a small ε₂.", "From 2.90 eV to 3.63 eV, ε₁ is negative for one polarisation and positive for another. But to count as hyperbolic it has to be larger in size than ε₂ in both, and no such range is 0.05 eV wide. Within that stretch it comes nearest at 3.26 eV, where ε is 2.8 + 6.0i across c and −4.2 + 8.8i along c."]}, "run_times": {"this_property": ["r²SCAN single point with independent-particle optics (11 atoms, 392 k-points, 93 bands, k·p interpolation between the k-points): 71 s on 4 vCPUs (Intel Xeon)."]}}